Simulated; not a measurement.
{"formula": "Ag4CdSi2S7", "space_group": "Cc", "property": "point defect", "of": {"defect": "F on S's site", "site": ["S", "4a", 0.3861, 0.1952, 0.6218]}, "method": {"name": "HSE06 supercell at one k-point, with the atoms held where r²SCAN left them after a search in PBEsol, and corrected for its size", "program": "VASP 6.6.1, with our DFT code for the band gap and the permittivities, and pydefect 0.10.1 for the correction"}, "notes": ["Only the nearest neighbours are listed, so longer bonds may be left out.", "The remaining notes are on the crystal's structure and ground state.", "r²SCAN puts Cu's and Ag's filled d levels too high, so such a compound's gap is typically 0.6 to 1.1 eV too narrow, and can close."], "structure": {"cell": {"a": 17.219, "b": 6.712, "c": 10.566, "beta": 93.35}, "sites": [["Ag", "4a", 0, 0.1034, 0], ["Ag", "4a", 0.0675, 0.2875, 0.3618], ["Ag", "4a", 0.219, 0.3033, 0.077], ["Ag", "4a", 0.2705, 0.1688, 0.46], ["Cd", "4a", 0.426, 0.1659, 0.1719], ["Si", "4a", 0.1362, 0.1856, 0.7157], ["Si", "4a", 0.3457, 0.3276, 0.7883], ["S", "4a", 0.0475, 0.3237, 0.8185], ["S", "4a", 0.1088, 0.1121, 0.1717], ["S", "4a", 0.1591, 0.3472, 0.5535], ["S", "4a", 0.2416, 0.1769, 0.8528], ["S", "4a", 0.3173, 0.3661, 0.2633], ["S", "4a", 0.3861, 0.1952, 0.6218], ["S", "4a", 0.4312, 0.2795, 0.9381]], "relaxed_in": "r²SCAN", "starting_structure": "a guess, made by putting other elements into another crystal's structure, and relaxing or resizing it with learned potentials"}, "values": {"host_band_gap_eV": 2.38, "stable_charges": [1, -1], "transition_levels": [{"charges": "+1/-1", "above_valence_band_eV": 1.94, "below_conduction_band_eV": 0.44}]}, "ground_state": {"method": "r²SCAN", "program": "our DFT code", "energy_above_hull_meV_per_atom": 5, "magnetic_order": "none"}, "notes_on_the_results": {"notes": ["Charges from +1 to −3 were calculated, in a supercell of 84 atoms whose images lie 10.6 Å apart. There, at one mean-value k-point, away from Γ, VASP relaxed 24 defect structures with PBEsol, and then, with r²SCAN, the best at each charge that the defect held. A relaxation stops, often at its first step in the second functional, once it is predicted to gain under 4 meV more in the first or 8 meV in the second, and that gain is counted. One that runs out of steps may have up to 50 meV left. The size correction (after Kumagai and Oba) uses a static permittivity of 9.4 to 9.5 by axis. Of three sites it is on the one that is lowest at a charge of +1, by 0.31 and 0.63 eV in PBEsol. Its other charges were started only there, and on another site its levels may differ. Of the seven sites that S has, only three were calculated.", "VASP then ran HSE06 on four of the defect's structures and on the perfect cell, with the atoms held. Those are the states that were stable in r²SCAN or might become so, and the hybrid hasn't tested any other charge. The valence-band top is the perfect cell's highest level, moved by r²SCAN's step from its k-point to the true top, and the gap of 2.4 eV is HSE06's by our DFT code.", "As the Fermi level rises through the gap, the defect's charge goes from +1 to −1. (+1/−1) lies 1.94 eV above the valence-band top and 0.44 eV below the conduction-band bottom. It takes more than one electron at once (negative U), and there the charge 0 lies 0.30 eV higher.", "Counting from the valence-band top, the study from r²SCAN's energies, in the same gap, has (+1/−1) at 1.77 eV.", "At a charge of +1, it has 1 Si at 1.61 Å, where S had 1 Si at 2.12 Å, 2 Ag at 2.55 to 2.76 Å and 1 Cd at 2.57 Å (of which 2 Ag are now 3.32 to 3.83 Å away and 1 Cd is now 3.88 Å away), and lies 0.8 Å off the site, and one Cd atom has moved 1.0 Å away from the defect's site. At a charge of −1, it has 1 Si at 1.67 Å and 1 Ag at 2.69 Å, where S had 1 Si at 2.12 Å, 2 Ag at 2.55 to 2.76 Å and 1 Cd at 2.57 Å (of which 1 Ag is now 3.07 Å away and 1 Cd is now 3.26 Å away), and lies 1.5 Å off the site, and one Ag atom has moved 1.3 Å towards the defect's site."], "on_the_method": {"known_error": "Twenty donors' levels were 0.13 eV from measured ones on average, but the eight deeper than 0.1 eV were 0.3 off and the worst 1.2."}}, "run_times": {"this_property": ["Our DFT code, r²SCAN single point (28 atoms, 24 k-points): 44 s on 4 vCPUs (AMD EPYC).", "Our DFT code, HSE06 single point with band energies (28 atoms, 30 k-points, bands at 2 k-points): 7.4 min on 32 vCPUs (AMD EPYC).", "Our DFT code, r²SCAN single point with band energies (28 atoms, 36 k-points, bands at 4 k-points): 16 s on 16 vCPUs (AMD EPYC).", "Our DFT code, r²SCAN DFPT Γ-point phonons, permittivity and Born charges with their ground state (28 atoms, 24 k-points, further k-points of its own for the field's response): 5.5 min on 16 vCPUs (AMD EPYC).", "pydefect, finite-size charge corrections, 28 runs: 2 to 3 s each on 4 vCPUs, summing to 59 s.", "Its runs, timed or not, include those on the perfect crystal, and the semilocal search for the defect's structures."]}}